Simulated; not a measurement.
{"formula": "YMgCu", "space_group": "Pnma", "property": "orbital make-up of the electronic states", "method": {"name": "r²SCAN, with Löwdin's projections of the states", "program": "our DFT code", "known_error": "In our tests on 61 crystals, our DFT code and VASP agreed within 0.05 eV on a centre and 1 point on a share nine times in ten, but another choice of orbitals often changes a share by 10 to 60% of itself, and typically moves a centre by 0.1 eV, or by 0.3 for an early metal's d and 0.7 for a metal's p."}, "notes": ["Our DFT code projects the states on free atoms' orbitals, made orthogonal by Löwdin's method, and our own script averages over energy, so counts and shares are approximate.", "A shell's centre is the mean energy of the middle 80% of its filled states, over all its element's atoms, and its marks are the means around their 10% and 90% points. Its count includes its share of the bonds, so a formally empty shell has one too.", "Energies are from the Fermi level, and states are counted down to −12 eV, or −17 for Y 4d. A shell may have gaps between its marks, so its centre is a mean and needn't be a level. Weight in a distant band can pull a mark far out, and the centre too.", "Densities of states are of both spins, and are converged to about 5%, except beside narrow peaks and in dips. Those at the Fermi level are averaged over about 0.1 eV, so beside a steep edge they take in its tail.", "The rest of the states lies in shells that aren't named, such as most elements' outer s, or in no orbital, as between the atoms. Most metals' empty p shells aren't projected on, so their neighbours' counts and shares take in part of that weight.", "The d shell of Y is wide enough to take in part of the neighbours' states, so its weight in the filled states and at the Fermi level can be too high."], "caution": "The crystal's structure or ground state is in some doubt; see the notes after the results.", "values": {"filled_shells": {"Y 4d": {"electrons_per_atom": 2.6, "centre_eV": -1.64, "lower_mark_eV": -3.7, "upper_mark_eV": -0.2}, "Cu 3d": {"electrons_per_atom": 9.7, "centre_eV": -3.06, "lower_mark_eV": -3.4, "upper_mark_eV": -2.7}}, "states_at_the_fermi_level_per_eV_per_atom": 0.64, "mean_states_per_eV_per_atom_in_ranges_from_the_fermi_level": {"−1.5 to 0 eV": 0.57, "−0.3 to 0 eV": 0.67, "0 to 0.3 eV": 0.68, "0 to 1.5 eV": 0.49}, "shares_at_the_fermi_level_percent": {"Y 4d": 59, "Cu 3d": 5, "the rest": 37}, "states_at_the_fermi_level_per_eV_per_atom_of_its_element": {"Y 4d": 1.12, "Cu 3d": 0.088}}, "structure": {"cell": {"a": 6.006, "b": 4.895, "c": 8.613}, "sites": [["Y", "4c", 0.1956, 0.25, 0.0828], ["Mg", "4c", 0.0145, 0.25, 0.7171], ["Cu", "4c", 0.2054, 0.25, 0.4172]], "relaxed_in": "r²SCAN", "starting_structure": "a calculated one from the Open Quantum Materials Database"}, "ground_state": {"method": "r²SCAN", "program": "our DFT code", "energy_above_hull_meV_per_atom": 31, "magnetic_order": "none"}, "notes_on_the_results": {"notes": ["Within 1.5 eV of the Fermi level the density of states, per eV and atom and averaged over about 0.1 eV, is highest (0.89) at −0.50 eV. It stays above half of that from −0.83 to +0.47 eV. Within 1.5 eV of the Fermi level it is lowest (0.31) at +1.40 eV.", "The remaining notes are on the crystal's structure and ground state.", "Another structure of this formula, one from the Materials Project in space group P-62m, lies 29 meV per atom below the crystal."]}, "run_times": {"this_property": ["Our DFT code, r²SCAN single point with density of states (12 atoms, 168 k-points, 1,232-point k-mesh for the density of states): 55 s on 16 vCPUs (Intel Xeon)."]}}